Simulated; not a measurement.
{"formula": "MgGeF6·6H2O", "space_group": "P2_1/c", "property": "spin–orbit splittings at the band edges", "method": {"name": "r²SCAN with spin–orbit coupling", "program": "dft", "known_error": "In our tests on 11 semiconductors with no atom heavier than tellurium, r²SCAN's split-off energies were typically 5% under the measured ones (in Carrier and Wei, arXiv:cond-mat/0403409), while its gaps are usually too narrow, and its spin splittings have had only one test against measurement (Sakano et al., arXiv:1205.3005)."}, "notes": ["The bands, and so the gap, were made self-consistent with spin–orbit coupling, with no atom moved.", "The crystal has an inversion, which with time reversal keeps every level twofold, so no band's spins are split.", "The remaining notes are on the crystal's structure and ground state.", "In a crystal of molecules, the gap in r²SCAN+rVV10 was typically 35 to 45% narrower than by G₀W₀ in our tests."], "values": {"r²SCAN_gap_without_the_coupling_eV": 5.88, "r²SCAN_gap_with_the_coupling_eV": 5.88, "valence_top_at": "Γ", "conduction_bottom_at": "Γ", "valence_spin_splitting_meV": 0, "valence_spin_splitting_coefficient_α_eV_Å": 0, "conduction_spin_splitting_meV": 0, "conduction_spin_splitting_coefficient_α_eV_Å": 0}, "structure": {"cell": {"a": 6.423, "b": 9.378, "c": 8.455, "beta": 98.89}, "sites": [["Mg", "2a", 0, 0, 0], ["Ge", "2d", 0.5, 0, 0.5], ["O", "4e", 0.0565, 0.0483, 0.7756], ["O", "4e", 0.164, 0.1769, 0.0908], ["O", "4e", 0.2765, 0.6158, 0.5329], ["H", "4e", 0.0442, 0.5738, 0.8178], ["H", "4e", 0.2699, 0.7183, 0.5158], ["H", "4e", 0.1929, 0.0386, 0.7411], ["H", "4e", 0.2364, 0.1797, 0.2003], ["H", "4e", 0.2449, 0.235, 0.0271], ["H", "4e", 0.3839, 0.5996, 0.6252], ["F", "4e", 0.2539, 0.5958, 0.9765], ["F", "4e", 0.3682, 0.1539, 0.4027], ["F", "4e", 0.4489, 0.066, 0.6905]], "relaxed_in": "r²SCAN+rVV10", "starting_structure": "a measured one from the Crystallography Open Database"}, "ground_state": {"method": "r²SCAN+rVV10", "program": "dft", "energy_above_hull_meV_per_atom": 6, "magnetic_order": "none"}, "notes_on_the_results": {"notes": ["Without the coupling, neither edge is a threefold level that lies clear of the other bands, so no split-off energy is given."]}, "run_times": {"this_property": ["r²SCAN single point, 2 runs (52 atoms): 22 s (24 k-points) and 25 s (84 k-points) on 4 vCPUs.", "r²SCAN single point with band energies, 2 runs (52 atoms, 24 k-points): 22 s (bands at 5 k-points) and 57 s (bands at 70 k-points) on 4 vCPUs (Intel Xeon 6975P-C).", "r²SCAN+SOC single point with band energies (52 atoms, 24 k-points, with a search for the band edges over many further k-points): 43 s on 16 vCPUs (Intel Xeon).", "Together these used 20 vCPU-minutes."]}}